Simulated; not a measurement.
{"formula": "NaSrBO3", "space_group": "P2_1/c", "property": "large polarons", "method": {"name": "r²SCAN, by Fröhlich's model and Feynman's solution of it, from the band masses, the Born charges and the vibrations at Γ", "program": "dft", "known_error": "In our tests on six simple semiconductors and halides, the electrons' coupling lay within 20% of the value that follows from measurements in five (listed by Devreese, arXiv:cond-mat/0004497) and was half of it in CuCl (whose measured phonon we took from memory), and holes, edges of d or f bands and compounds of Pb, Bi or Po weren't tested."}, "notes": ["Masses are in electron masses, at the polar phonons' energy from each band edge, and α is the Fröhlich coupling. The model leaves out short-range forces, which can trap a carrier whatever its α.", "Here k is in the reciprocal vectors of the cell that is given.", "The remaining notes are on the crystal's structure and ground state.", "The gap in r²SCAN is typically 20 to 30% too narrow, by our tests."], "caution": "Some of these results are doubtful; see the notes after them.", "values": {"electron_frohlich_coupling": 3.14, "electron_polaron_binding_meV": 170, "electron_polaron_mass_m_e": 1.1, "hole_frohlich_coupling": null, "hole_polaron_binding_meV": null, "hole_polaron_mass_m_e": null, "mean_longitudinal_polar_phonon_meV": 51}, "structure": {"cell": {"a": 5.32, "b": 9.24, "c": 6.033, "beta": 100.67}, "sites": [["Na", "4e", 0.2432, 0.2415, 0.4648], ["Sr", "4e", 0.2537, 0.5858, 0.2832], ["B", "4e", 0.2523, 0.5808, 0.7612], ["O", "4e", 0.0705, 0.645, 0.8647], ["O", "4e", 0.2275, 0.0607, 0.1882], ["O", "4e", 0.4599, 0.6581, 0.7175]], "relaxed_in": "r²SCAN", "starting_structure": "a calculated one from the Materials Project"}, "ground_state": {"method": "r²SCAN", "program": "dft", "energy_above_hull_meV_per_atom": 0, "magnetic_order": "none"}, "notes_on_the_results": {"notes": ["ε∞ is 2.80 and ε₀ is 9.17, and 1/ε∞ − 1/ε₀, as a mean over directions, is 0.248. The longitudinal polar modes that screen most lie between 29 and 164 meV. One mean stands for them only roughly.", "Electrons, at Γ: the conductivity mass is 0.55, and α uses ⟨√m⟩² = 0.57. Summed over the polar modes, α is 3.14, and with a mean phonon of 52 meV the length √(ħ/2mω) is 11.4 Å. The polaron is bound by 170 meV, and its mass is 1.1.", "Holes, at a point near k = (0, 0.11, 0): the conductivity mass is 3.9, and α uses ⟨√m⟩² = 5.1. Summed over the polar modes, α is 9.46, and with a mean phonon of 51 meV the length √(ħ/2mω) is 3.8 Å. The polaron is bound by 631 meV, and its mass is 1700. With the band's anisotropy, the coupling is taken to add to the polaron's mass as α = 13.09 would in a round band. By direction and band, the masses run from about 2.0 to 36 or more, so one mass stands for them only roughly. The polaron's binding and mass are unsure, since so strongly coupled a carrier may well trap itself and hop, which a large polaron's model doesn't describe. None of these numbers for the holes counts as a value, since in r²SCAN another valley at a point near k = (0.05, 0, −0.35), or a flat stretch of the band, lies within 0.05 eV of their edge, and the model leaves that out."]}, "run_times": {"this_property": ["r²SCAN DFPT Γ-point phonons, permittivity and Born charges with their ground state (24 atoms, 32 k-points, further k-points of its own for the field's response): 55 s on 16 vCPUs (AMD EPYC).", "r²SCAN single point with band energies, 2 runs (24 atoms, 32 k-points): 15 s (bands at 197 k-points) and 17 s (bands at 105 k-points) on 16 vCPUs (AMD EPYC).", "r²SCAN single point with band energies, 3 runs (24 atoms, 32 k-points): from 12 s (bands at 1 k-point) to 15 s (bands at 10 k-points) on 4 vCPUs (AMD EPYC), summing to 40 s.", "Together these used 26 vCPU-minutes."]}}